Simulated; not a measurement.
{"film": "amorphous In–Ga–Zn oxide (In:Ga:Zn = 4:1:1)", "defect": "an oxygen vacancy", "method": "Plane-wave PAW DFT in VASP 6.6.1, with the potentials In_d, Ga_d_GW, Zn, O and H, at 450 eV, in a periodic amorphous cell of about 72 metal atoms, made self-consistent at the one k-point (¼, ¼, ¼). Each run begins with a rough one in PBEsol, which in a charged cell gives a BRMIX warning, as it starts from neutral atoms. Every run is a single point at a structure that r²SCAN relaxed in our DFT code, in a cell that a learned potential had quenched. A defect's structure is a minimum from a search about one site. It needn't be the lowest there, nor its charge the stable one. The cell has one defect for about 100 O, and a uniform background cancels any charge. Its O are matched to the perfect film's by the least movement, which also names any vacant site, and a distance from the defect is from the nearest of that site and its H. r²SCAN and LAK are meta-GGAs, and HSE06 is a screened hybrid. A quadrupole coupling, as NMR sees it, is C_Q = eQV_zz/h, where V_zz is the largest principal value in size of the electric field gradient at the nucleus, with the atoms at rest and no spin. η is that tensor's asymmetry, from 0 to 1, and near 1 the sign of C_Q means little. Q is 2.85783 for ²H, −25.58 for ¹⁷O, 772 for ¹¹⁵In, 107 for ⁷¹Ga and 122 for ⁶⁷Zn, in mb (Pyykkö, Mol. Phys. 116, 1328, 2018), the last good to 8%. The cores are frozen, so their polarisation is left out. The atoms described are any H, any hydroxyl's O, the nearest metal to any H on metal and, where electrons are trapped, the nearby metal or pair of metals whose spheres gain most s electrons in r²SCAN. Beside an H, those must also match the metals that hold the electrons in our DFT code. If that leaves no O or no metal, the most changed one is added, which is that within 4 Å whose 1s level the defect moves most, up or down. In, Ga and Zn count as bonded to O within 2.65, 2.35 and 2.5 Å, and to H within 2.45, 2.2 and 2.25, and H to O within 1.3.", "film's_making": "The film is modelled by 7 cubic, periodic and stoichiometric cells of 174 atoms, with no surface and no hydrogen of their own. A learned potential cooled each from a melt, at 10 K/ps from 1,900 to 700 K, at no pressure. 1 more of this film's cells was dropped for beginning to crystallise. r²SCAN relaxed the cells to zero pressure, though a cube keeps a shear stress of about 1 GPa, and aged them: it put a vacancy (neutral, and +2) or a proton at each O, or a hydride beside each metal atom, relaxed, undid that and relaxed again, and kept any form that was over 0.04 eV lower with no O–O or metal–metal bond. A wider search can still find lower ones. A sputtered or ALD film isn't made so, and its structure may differ.", "known_errors": "Against PySCF's r²SCAN with all electrons in 11 small molecules, the gradients at In, Ga and Zn were on average 10 to 12% too small with the usual potentials, and 2 to 4% with semicore ones, which free the next s and p shells. With either they were about 4% too small at O, and 3% too large at H. In four cells of amorphous InGaZnO₄, semicore potentials raised In's by 10%, Ga's by 9% and Zn's by 4%. No value here is corrected for that. In five defects' cells with the usual potentials, a cutoff of 600 eV or four k-points moved an element's in r²SCAN by under 1% on average. No larger cell was tried, and no second code has repeated a film.", "lab_check": "Against seven measured couplings of Zn, Ga and O in crystalline oxides and hydroxides, r²SCAN's median miss was 20%, which misses our bar of 15%, LAK's 20% and HSE06's 18%. r²SCAN's were 20 to 26% too small at three Ga, 43% at the one Zn, and up to 17% too large at three O. With semicore potentials, which we tried afterwards, its median miss was 18%. We found none at In or H, or in a film.", "series": "Quadrupole couplings: oxygen vacancies in amorphous In–Ga–Zn oxide (In:Ga:Zn = 4:1:1)", "cell": {"name": "cell 2, site 136", "atoms_with_no_defect": "In48 Ga12 Zn12 O102", "side_Å": 13.23, "film's_density_g/cm³": 6.37}, "charge": "0", "metals_about_the_vacant_site_in_the_perfect_film": "In4", "atoms_within_4_Å_of_the_defect_or_described_below,_by_their_numbers_in_this_cell,_xyz_in_Å": "the vacant site: 0.00 0.00 0.00; In 8: -0.11 -0.37 1.65; In 31: -1.10 -1.15 -1.05; O 126: 1.53 1.02 1.25; In 35: 0.62 2.25 -0.30; O 114: 1.40 -1.73 1.10; O 135: -1.18 2.20 0.80; In 27: 2.70 -0.26 -0.12; O 162: 1.98 1.15 -1.61; O 131: -2.49 0.39 -1.61; O 138: 0.05 -0.62 -2.96; O 156: -0.02 -3.07 -1.28; In 30: -2.95 1.87 -0.30; In 41: 0.33 1.36 -3.34; O 98: -0.21 2.95 -2.10; O 140: -2.79 -2.12 1.08; O 110: -0.97 -1.02 3.41; O 99: 2.83 -1.79 -1.64; Zn 68: 1.17 -2.35 -2.75; In 44: 0.81 -3.70 0.54", "about_this_form": ["In r²SCAN this form's highest filled level lies 0.3 to 0.7 eV under the conduction edge. "], "nuclei": [{"nucleus": "¹⁷O of atom 135", "is": "the most changed O within 4 Å", "neighbours_(and_how_many_O_each_metal_has)": "Ga at 1.88 Å (4 O), In at 2.10 Å (5 O), In at 2.11 Å (4 O)", "from_the_defect_Å": 2.62, "in_the_perfect_film": "Ga at 1.82 Å (4 O), In at 2.06 Å (4 O), In at 2.08 Å (6 O)", "moved_from_there_Å": 0.15, "in_the_perfect_film_in_r²SCAN": {"C_Q_MHz": 3.84, "η": 0.42}, "C_Q_MHz": {"r²SCAN": 2.45, "LAK": 2.24, "HSE06": 2.64}, "η": {"r²SCAN": 0.27, "LAK": 0.27, "HSE06": 0.24}}, {"nucleus": "¹¹⁵In of atom 8", "is": "a metal with a share of the trapped electrons", "neighbours": "O at 2.07, 2.10 and 2.19 Å; nearest metal In at 2.98 Å", "from_the_defect_Å": 1.69, "in_the_perfect_film": "O at 2.12, 2.13, 2.15, 2.16, 2.23 and 2.46 Å; nearest metal Zn at 3.09 Å", "moved_from_there_Å": 0.91, "s_electrons_gained_in_r²SCAN": 0.14, "in_the_perfect_film_in_r²SCAN": {"C_Q_MHz": 281, "η": 0.46}, "C_Q_MHz": {"r²SCAN": -226, "LAK": -217, "HSE06": -239}, "η": {"r²SCAN": 0.83, "LAK": 0.93, "HSE06": 0.87}}, {"nucleus": "¹¹⁵In of atom 31", "is": "a metal with a share of the trapped electrons", "neighbours": "O at 2.15, 2.15, 2.22 and 2.30 Å; nearest metal In at 2.98 Å", "from_the_defect_Å": 1.91, "in_the_perfect_film": "O at 2.05, 2.13, 2.14, 2.14, 2.29 and 2.63 Å; nearest metal Ga at 3.08 Å", "moved_from_there_Å": 0.17, "s_electrons_gained_in_r²SCAN": 0.1, "in_the_perfect_film_in_r²SCAN": {"C_Q_MHz": 367, "η": 0.48}, "C_Q_MHz": {"r²SCAN": 295, "LAK": 302, "HSE06": 310}, "η": {"r²SCAN": 0.49, "LAK": 0.57, "HSE06": 0.51}}], "other_atoms_within_4_Å": {"columns": "the atom (and its neighbours), its distance from the defect in Å, C_Q in MHz in the perfect film in r²SCAN, the same here in r²SCAN, LAK and HSE06, and η here in r²SCAN", "rows": ["O 126 (In4) 2.22 2.48 1.74 1.69 -1.79 0.98", "In 35 (5 O, was 6 O) 2.35 -133 -121 -120 -128 0.74", "O 114 (In4) 2.49 -1.96 -1.17 -1.10 -1.26 0.72", "In 27 (6 O) 2.71 199 234 232 244 0.73", "O 162 (In3Ga) 2.79 3.45 4.10 3.83 4.30 0.44", "O 131 (In2Ga) 2.99 4.85 4.60 4.19 4.85 0.49", "O 138 (In2Zn2) 3.03 -3.19 3.77 3.53 3.94 0.92", "O 156 (In3Zn) 3.33 1.79 1.44 -1.25 1.59 0.98", "In 30 (4 O) 3.51 -129 -162 -160 -169 0.71", "In 41 (5 O) 3.63 339 326 321 344 0.33", "O 98 (In3) 3.63 3.33 3.34 3.10 3.47 0.37", "O 140 (In3, was In4) 3.67 -1.57 2.31 2.17 2.55 0.76", "O 110 (In3Zn) 3.69 1.50 -3.68 -3.55 -3.80 0.34", "O 99 (In2GaZn) 3.73 -1.91 -1.36 -1.25 -1.46 0.16", "Zn 68 (5 O, was 6 O) 3.80 13.9 14.1 14.4 14.2 0.48", "In 44 (5 O) 3.82 -140 -119 -118 -126 0.88"]}, "run_times": ["r²SCAN ground state, with core levels and field gradients, in VASP, 2 runs (173 to 174 atoms): 924 to 1,306 s each on 16 vCPUs (AMD EPYC).", "LAK ground state, with core levels and field gradients, in VASP (173 atoms): 671 s on 16 vCPUs (Intel Xeon).", "HSE06 ground state, with core levels and field gradients, in VASP (173 atoms): 3,493 s on 16 vCPUs (AMD EPYC)."]}